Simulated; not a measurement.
{"formula": "NaScSn2Cl8", "space_group": "P2/m", "property": "electric field gradients and quadrupole couplings", "method": {"name": "r²SCAN+rVV10", "program": "dft", "known_error": "In our tests on 74 crystals, 83 quadrupole couplings of various elements lay typically 10% from the measured ones, and within 25% four times in five, though small ones can be far off."}, "notes": ["The gradients are for atoms at rest. Vzz is the tensor's principal value of largest size. A coupling is the size of eQVzz/h, for the isotope's tabulated quadrupole moment Q (Stone, IAEA, INDC(NDS)-0833, 2021). A site's number counts its element's sites in the structure's order.", "Spin–orbit coupling is left out, which can move the gradients at and beside Sn. In our tests it moved some heavy elements' by next to nothing, and Bi's in Bi₂Se₃ by over half.", "The remaining notes are on the crystal's structure and ground state.", "The gap of a halide in r²SCAN+rVV10 is typically 25 to 35% too narrow, by our tests."], "caution": "Some of these results are doubtful; see the notes after them.", "structure": {"cell": {"a": 6.247, "b": 7.88, "c": 6.639, "beta": 92.18}, "sites": [["Na", "1a", 0, 0, 0], ["Sc", "1b", 0, 0.5, 0], ["Sn", "2l", 0.5, 0.2561, 0.5], ["Cl", "2m", 0.2687, 0, 0.648], ["Cl", "2n", 0.2008, 0.5, 0.6884], ["Cl", "4o", 0.2391, 0.2687, 0.1402]], "relaxed_in": "r²SCAN+rVV10", "starting_structure": "a calculated one from the Alexandria database"}, "values": {"sites": {"Na": {"Vzz_1e21_V_per_m2": 0.71, "asymmetry": 0.67, "isotope": "23Na", "quadrupole_coupling_size_MHz": 1.78, "highest_NQR_line_MHz": 0.953}, "Sc": {"Vzz_1e21_V_per_m2": -1.29, "asymmetry": 0.44, "isotope": "45Sc", "quadrupole_coupling_size_MHz": 6.84, "highest_NQR_line_MHz": 1.44}, "Sn": {"Vzz_1e21_V_per_m2": -4.73, "asymmetry": 0.43}, "Cl1": {"Vzz_1e21_V_per_m2": -8.86, "asymmetry": 0.2, "Vzz_axis": "at 88° to its shortest bond (to Sn)", "isotope": "35Cl", "quadrupole_coupling_size_MHz": 17.5, "highest_NQR_line_MHz": 8.81}, "Cl2": {"Vzz_1e21_V_per_m2": 6.79, "asymmetry": 0.89, "Vzz_axis": "towards a neighbouring Sc", "isotope": "35Cl", "quadrupole_coupling_size_MHz": 13.4, "highest_NQR_line_MHz": 7.54}, "Cl3": {"Vzz_1e21_V_per_m2": 7.67, "asymmetry": 0.73, "Vzz_axis": "at 25° to its shortest bond (to Sc)", "isotope": "35Cl", "quadrupole_coupling_size_MHz": 15.2, "highest_NQR_line_MHz": 8.22}}}, "ground_state": {"method": "r²SCAN+rVV10", "program": "dft", "energy_above_hull_meV_per_atom": 47, "magnetic_order": "none"}, "notes_on_the_results": {"notes": ["By Löwdin's projections, Cl1's p orbital along the axis of Vzz holds 1.94 electrons, and the two across it 1.76 each on average; Cl2's p orbital along the axis of Vzz holds 1.74 electrons, and the two across it 1.87 each on average; Cl3's p orbital along the axis of Vzz holds 1.74 electrons, and the two across it 1.89 each on average. These counts move charge from anions to cations, so they compare only between sites with like neighbours, and to about 0.03 electron. In our tests an imbalance of under 0.2 electron followed the gradient poorly.", "Where the asymmetry is near 1, Vzz's sign and axis say little."]}, "run_times": {"this_property": ["r²SCAN+rVV10 single point with electric field gradients (12 atoms, 120 k-points): 9 s on 16 vCPUs (Intel Xeon).", "r²SCAN+rVV10 single point (12 atoms, 120 k-points): 23 s on 16 vCPUs (Intel Xeon).", "Together these used 8.5 vCPU-minutes."]}}